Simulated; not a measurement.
{"material": "LaIrGe", "space_group": "I4_1md (109)", "method": "Plane-wave PAW DFT in our DFT code, on a perfect, fully ordered crystal, which may really be disordered, or stable only at another pressure or temperature. The main method, r²SCAN, relaxed it at 0 K within its space group, and searched its primitive cell for a lower electronic or magnetic state. Its Fermi surface is in r²SCAN, PBEsol, LAK (the meta-GGA of Lebeda, Aschebrock and Kümmel), HSE06 and r²SCAN with spin–orbit coupling, all from that structure and any moments, with no further search. Spin–orbit coupling is left out unless it's named. The interpolated bands were cut into sheets at a row of energies, for a thermal mean at 295 K, and Chambers's formula was summed over the electrons' semiclassical orbits on them, without magnetic breakdown. Except in any section on phonons, the scattering isn't calculated. Every state is assumed to have either the same mean free path λ or the same relaxation time, whose size then cancels from the weak-field Hall coefficient. In r²SCAN with spin–orbit coupling the sheets are the program's coarser ones, since the run with the usual ones failed. The Hall tensors for assumed scattering in r²SCAN with spin–orbit coupling, at 295 K, and any bands' parts of them, come instead from further runs, in which our own code summed the weak-field limit of Chambers's formula over the sheets' triangles, with no orbits. Those sheets were cut at the usual accuracy, though in r²SCAN with spin–orbit coupling without the program's optional refinement.", "definitions": "The Hall tensor R is that of E = (R B) × J, and is negative for electrons. Its mean is a third of its trace. The Hall density is 1/|eR|, from that mean, and counts the carriers only for a single round pocket. ρλ is the resistivity times an equal path, and its mean is that of the mean conductivity. The Hall mobility is the size of the mean R over the mean resistivity, so in an anisotropic metal it mixes directions. It's left out where the anisotropy is extreme, or puts it above the mobility for every choice of axes. The ballistic conductance is per area of the named plane. x lies along a, y in the plane of a and b, and z at right angles to both.", "tests": "Our tests, as shares of a Hall tensor's largest component (or of 0.5e-10 m³/C, if that is more), for assumed scattering: in the main method, finer meshes and sheets moved about 4,000 metals' tensors at 0 K by a median 0.3%, about one in 100 by over 10%, and the worst by 56%. Our own sum over the triangles stands in for the orbits where the usual sheets failed, where ρλ differs over tenfold between directions, or where the tensors at 0 and 295 K lie very far apart. In PBEsol, VASP with BoltzTraP2 repeated 131 cells of up to 8 atoms within a median 2.5% for equal paths and 5% for equal times, though a tenth were over about 20% off, and the worst 73%. The finer settings moved the mean transverse magnetoresistance at 100 T nm by a median 0.3% of itself and up to 20%, where it's over 0.001%. HSE06's k-mesh is twice as coarse as the others', and neither it nor the phonons' meshes were tested.", "lab_check": "Our Hall coefficients missed their lab check, which was fixed beforehand for equal paths. In 15 nonmagnetic compounds at room temperature, two of them silicides and none an aluminide, the main method's differed from the measured ones by a median 59%, with one sign wrong, and 5 of 14 elements' signs were wrong too. For equal times the compounds' differed by 57%, with no sign wrong. With the phonons' own scattering they differed by 39%, with no sign wrong, in the 14 that gave a value. Most of the measurements are of films or were read off figures, and three doubtful ones were left out. Other studies of three of our worst misses, which we looked for only afterwards, differ from those used by up to tenfold and lie nearer to ours, so these figures may overstate our errors up to twofold.", "series": ["Crystals in I4_1md with 2 Ge, 2 La and 2 X in the primitive cell: Hall coefficients", "Crystals in I4_1md with 2 Ir, 2 La and 2 X in the primitive cell: Hall coefficients"], "doubts": ["Some of these results are doubtful; see the notes after them."], "with_the_phonons'_scattering": "Its phonons weren't calculated, so its stability is unchecked too.", "Hall_coefficient_at_295_K_for_assumed_scattering_1e-10_m3_C": {"r²SCAN": {"equal_mean_free_paths": {"field along a": 4.24, "field along c": -2.57, "mean": 1.97}, "equal_relaxation_times": {"field along a": 5.77, "field along c": -2.29, "mean": 3.08}}, "PBEsol": {"equal_mean_free_paths": {"field along a": 2.14, "field along c": -6.42, "mean": -0.717}, "equal_relaxation_times": {"field along a": 5.32, "field along c": -3.22, "mean": 2.47}}, "LAK": {"equal_mean_free_paths": {"field along a": 4.89, "field along c": -0.472, "mean": 3.1}, "equal_relaxation_times": {"field along a": 6.22, "field along c": -1.37, "mean": 3.69}}, "HSE06": {"equal_mean_free_paths": {"field along a": 2.51, "field along c": -4.04, "mean": 0.327}, "equal_relaxation_times": {"field along a": 5.61, "field along c": -2.48, "mean": 2.92}}, "r²SCAN with spin–orbit coupling": {"equal_mean_free_paths": {"field along a": 6.65, "field along c": 0.217, "mean": 4.5}, "equal_relaxation_times": {"field along a": 5.5, "field along c": -1.34, "mean": 3.22}}}, "its_mean_for_equal_paths": {"sign": "The methods disagree on its sign.", "range_across_methods_1e-10_m3_C": 5.22, "as_percent_of_their_mean_size": 250.0, "equal_times_give_the_opposite_sign_in": ["PBEsol"]}, "from_that_mean": {"r²SCAN": {"sign": "as of holes", "Hall_density_1e22_per_cm3": 3.16, "Hall_density_per_atom": 0.719, "Hall_mobility_for_each_nm_of_path_cm2_V_s": 0.555}, "LAK": {"sign": "as of holes", "Hall_density_1e22_per_cm3": 2.01, "Hall_density_per_atom": 0.457, "Hall_mobility_for_each_nm_of_path_cm2_V_s": 0.878}, "r²SCAN with spin–orbit coupling": {"sign": "as of holes", "Hall_density_1e22_per_cm3": 1.39, "Hall_density_per_atom": 0.315, "Hall_mobility_for_each_nm_of_path_cm2_V_s": 1.3}}, "by_band_in_r²SCAN_for_equal_paths": {"about": "The bands near the Fermi level, upwards in energy, but for those with next to no part. Two that a screw axis sticks together on a face of the zone count as one.", "bands": [{"percent_of_the_conductivity": 50.1, "part_of_the_mean_Hall_coefficient_1e-10_m3_C": 7.82}, {"percent_of_the_conductivity": 44.2, "part_of_the_mean_Hall_coefficient_1e-10_m3_C": -1.02}, {"percent_of_the_conductivity": 5.7, "part_of_the_mean_Hall_coefficient_1e-10_m3_C": -4.83}]}, "magnetoresistance": {"about": "The rise of the resistivity in a field, in % and to no finer than 0.001, for equal paths. It depends only on the field times the path. A mean is over fields and currents along x, y and z. These values have no lab check.", "transverse_mean": {"r²SCAN": {"100 T nm": 1.4, "1000 T nm": 35.0}, "PBEsol": {"100 T nm": 1.4, "1000 T nm": 37.0}, "LAK": {"100 T nm": 1.4, "1000 T nm": 35.0}, "HSE06": {"100 T nm": 1.5, "1000 T nm": 34.0}, "r²SCAN with spin–orbit coupling": {"100 T nm": 1.4, "1000 T nm": 37.0}}, "longitudinal_mean": {"r²SCAN": {"100 T nm": 0.55, "1000 T nm": 7.6}, "PBEsol": {"100 T nm": 0.52, "1000 T nm": 7.8}, "LAK": {"100 T nm": 0.57, "1000 T nm": 7.8}, "HSE06": {"100 T nm": 0.58, "1000 T nm": 7.8}, "r²SCAN with spin–orbit coupling": {"100 T nm": 0.52, "1000 T nm": 8.7}}, "in_r²SCAN_at_100_T_nm": {"field along x": {"current along x": 0.67, "current along y": 0.95, "current along z": 1.6}, "field along y": {"current along x": 0.95, "current along y": 0.67, "current along z": 1.6}, "field along z": {"current along x": 1.7, "current along y": 1.7, "current along z": 0.3}}}, "Fermi_surface": {"r²SCAN": {"rho_lambda_1e-16_ohm_m2": {"along a": 32.1, "along c": 45.2, "mean": 35.5}, "mean_speed_1e5_m_s": 3.92, "ballistic_conductance_1e15_S_m2": {"(001)": 0.168, "(100)": 0.217, "(110)": 0.216, "(101)": 0.221, "(111)": 0.218}}, "PBEsol": {"rho_lambda_1e-16_ohm_m2": {"along a": 30.9, "along c": 42.7, "mean": 34.1}, "mean_speed_1e5_m_s": 3.5, "ballistic_conductance_1e15_S_m2": {"(001)": 0.177, "(100)": 0.227, "(110)": 0.225, "(101)": 0.229, "(111)": 0.227}}, "LAK": {"rho_lambda_1e-16_ohm_m2": {"along a": 31.9, "along c": 45.2, "mean": 35.3}, "mean_speed_1e5_m_s": 4.01, "ballistic_conductance_1e15_S_m2": {"(001)": 0.168, "(100)": 0.219, "(110)": 0.217, "(101)": 0.222, "(111)": 0.22}}, "HSE06": {"rho_lambda_1e-16_ohm_m2": {"along a": 32.0, "along c": 46.5, "mean": 35.7}, "mean_speed_1e5_m_s": 4.78, "ballistic_conductance_1e15_S_m2": {"(001)": 0.163, "(100)": 0.217, "(110)": 0.216, "(101)": 0.22, "(111)": 0.218}}, "r²SCAN with spin–orbit coupling": {"rho_lambda_1e-16_ohm_m2": {"along a": 32.7, "along c": 39.5, "mean": 34.7}, "mean_speed_1e5_m_s": 3.61, "ballistic_conductance_1e15_S_m2": {"(001)": 0.186, "(100)": 0.219, "(110)": 0.216, "(101)": 0.223, "(111)": 0.218}}}, "at_0_K": {"Hall_coefficient_1e-10_m3_C": {"r²SCAN": {"equal_mean_free_paths": {"field along a": 4.39, "field along c": -2.35, "mean": 2.14}, "equal_relaxation_times": {"field along a": 5.52, "field along c": -2.73, "mean": 2.77}}}, "largest_change_of_a_component_with_finer_meshes_and_sheets_in_r²SCAN": {"equal_mean_free_paths": {"1e-10_m3_C": 0.011, "percent_of_the_largest_component": 0.3}, "equal_relaxation_times": {"1e-10_m3_C": 0.022, "percent_of_the_largest_component": 0.4}}}, "copper_calculated_likewise": {"Hall_coefficient_at_295_K_1e-10_m3_C": {"with_the_phonons'_scattering": {"r²SCAN": -0.399, "PBEsol": -0.389, "RPBE": -0.477}, "equal_mean_free_paths": {"r²SCAN": -0.357, "PBEsol": -0.358, "LAK": -0.35, "HSE06": -0.375}, "equal_relaxation_times": {"r²SCAN": -0.452, "PBEsol": -0.453, "LAK": -0.444, "HSE06": -0.472}}, "transverse_magnetoresistance_at_100_T_nm_percent": {"r²SCAN": 0.027, "PBEsol": 0.027, "LAK": 0.027, "HSE06": 0.028}}, "structure_in_r²SCAN": {"conventional_cell": {"lengths_A": [4.3766, 4.3766, 14.2282], "angles_deg": [90.0, 90.0, 90.0]}, "primitive_vectors_A": [[-2.1883, 2.1883, 7.1141], [2.1883, -2.1883, 7.1141], [2.1883, 2.1883, -7.1141]], "fractional_sites": [["La", 0.0, 0.0, 0.0], ["La", 0.75, 0.25, 0.5], ["Ir", 0.406, 0.406, 0.0], ["Ir", 0.156, 0.656, 0.5], ["Ge", 0.5786, 0.5786, 0.0], ["Ge", 0.3286, 0.8286, 0.5]]}, "notes_on_the_results": {"doubts": ["In HSE06 the program warned of a possible lower state, with a gap or unpaired spins, though true metals can get that warning too. None was searched for.", "In r²SCAN its bands' parts of the mean Hall coefficient for equal paths nearly cancel, so unequal scattering could change even its sign."]}, "run_times": ["relaxation of the crystal in our DFT code, with no result as it ran out of memory: 859 s on 32 vCPUs (Intel Xeon).", "r²SCAN relaxation of the crystal, with a search for lower electronic states, in our DFT code (6 atoms): 806 s on 60 vCPUs (AMD EPYC).", "r²SCAN Fermi sheets at 295 K, with their orbits in a magnetic field, in our DFT code (6 atoms): 181 s on 16 vCPUs (Intel Xeon).", "r²SCAN Fermi sheets at 0 K, with their orbits in a magnetic field, in our DFT code, 2 runs (6 atoms): 110 to 122 s each on 16 vCPUs (AMD EPYC, Intel Xeon).", "PBEsol Fermi sheets at 295 K, with their orbits in a magnetic field, in our DFT code (6 atoms): 71 s on 16 vCPUs (AMD EPYC).", "LAK Fermi sheets at 295 K, with their orbits in a magnetic field, in our DFT code (6 atoms): 130 s on 16 vCPUs (AMD EPYC).", "HSE06 Fermi sheets at 295 K, with their orbits in a magnetic field, in our DFT code (6 atoms): 472 s on 16 vCPUs (AMD EPYC 9755).", "r²SCAN with spin–orbit coupling Fermi sheets at 295 K, with their orbits in a magnetic field, in our DFT code, in which at least one calculation stopped for want of memory: 496 s on 16 vCPUs (Intel Xeon).", "r²SCAN with spin–orbit coupling Fermi sheets at 295 K, with their orbits in a magnetic field, in our DFT code (6 atoms): 242 s on 16 vCPUs (Intel Xeon).", "r²SCAN with spin–orbit coupling Fermi sheets at 295 K, for the sum over their triangles, in our DFT code (6 atoms): 447 s on 16 vCPUs (AMD EPYC)."]}